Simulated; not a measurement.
{"formula": "KTl3Th2Te6", "space_group": "C2/m", "property": "Bader charges", "method": {"name": "r²SCAN+rVV10, with Bader's analysis of the density", "program": "our DFT code", "known_error": "In our tests on over 100 crystals, our DFT code's and VASP's mean charges of an element differed by 0.01 e in the median, and by about 0.3 e at most, in perchlorates, where our DFT code's match a calculation with all the electrons."}, "notes": ["Sites are numbered by element in the order of the structure's list, and are given only where an element's atoms differ by 0.05 e or more.", "A Bader charge is not an oxidation state: in a salt it's usually smaller, and in an alloy it also counts how the atoms share the space.", "Our own script averages the atoms' charges, and gives any maximum of the density on a bond between two like atoms of a non-metal or metalloid to those atoms.", "The values leave out spin–orbit coupling.", "The remaining notes are on the crystal's structure and ground state.", "Without spin–orbit coupling, a narrow gap in r²SCAN+rVV10 of a compound of Sb, Te, Hg or Tl can be too wide as well as too narrow."], "structure": {"cell": {"a": 20.875, "b": 4.595, "c": 9.721, "beta": 105.49}, "sites": [["K", "2a", 0, 0, 0], ["Tl", "2c", 0, 0, 0.5], ["Tl", "4i", 0.3461, 0, 0.1726], ["Th", "4i", 0.3344, 0, 0.6742], ["Te", "4i", 0.1737, 0, 0.5608], ["Te", "4i", 0.1766, 0, 0.1121], ["Te", "4i", 0.4816, 0, 0.7362]], "relaxed_in": "r²SCAN+rVV10", "starting_structure": "a calculated one from the Alexandria database"}, "values": {"mean_charges_e": {"K": 0.77, "Tl": 0.49, "Th": 2.02, "Te": -1.05}, "charges_of_unlike_sites_e": {"Tl1": 0.46, "Tl2": 0.51, "Te1": -1.07, "Te2": -1.06, "Te3": -1.01}, "mean_basin_volumes_Å3": {"K": 21.3, "Tl": 33.4, "Th": 24.7, "Te": 46.4}}, "ground_state": {"method": "r²SCAN+rVV10", "program": "our DFT code", "energy_above_hull_meV_per_atom": 49, "magnetic_order": "none"}, "run_times": {"this_property": ["Our DFT code, r²SCAN+rVV10 single point with Bader charges (12 atoms, 96 k-points): 17 s on 16 vCPUs (Intel Xeon)."]}}